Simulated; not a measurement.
{"material": "amorphous SiO₂/largely crystalline HfO₂ with an oxide layer of 50% Ba and 50% Li", "family": "dipole layers between amorphous silica and largely crystalline hafnia", "design": {"dopant": "Li", "codopant": "Ba", "share": 50}, "added_cations_1e14_per_cm2": {"Ba": 3.63, "Li": 3.63}, "method": "Learned potentials made this structure. NEP89 quenched the two films, and PET-MAD relaxed them, and then, with every mass set to 25 u, melted the middle of the stack at 5000 K, held it at 3200 K for 4.5 ps, cooled it to 1400 K in 9 ps and then to 100 K, and relaxed it. r²SCAN at 500 eV (PAW, Γ point, dipole correction) then relaxed it for up to 12 steps, towards 0.12 eV/Å. Atoms tagged 0 stayed where the potentials put them, and those tagged 2 moved as one body. The undoped stacks' and crystalline oxides' values were calculated beforehand in the DFT code, with the same PAW files. A threshold shift is the vacuum step of a blank, which is the same stack with a layer of HfO₂, less this stack's.", "check_against_measurements": "This method missed its check: for six elements, differences between mean shifts were 0.32 V off, where 0.25 was allowed and predicting no change gives 0.44. That supports a large change's direction, and not its size. The other quantities are unchecked. No measured shift was compared for Ba. No measured shift was compared for Li.", "limits": "There is no silicon channel, gate metal or fixed charge, and the layer was put at the interface by hand. The potentials have no explicit long-range electrostatics. PET-MAD's energies favour large dipoles more than r²SCAN's do, so it probably exaggerates differences between layers. The slab's free faces can set its gap. The melt's height is fixed by an assumed volume for each oxide, which the added thickness mostly repeats.", "note": "This is one small glass. Its step scatters from glass to glass by 0.6 to 1.2 V, depending on the layer, so only the mean of many is a prediction. A state's shares are as the DFT code divides it among the atoms, and another division would give other shares.", "zero_of_the_shifts": "The blank only adds HfO₂ to HfO₂, which should shift nothing, yet its vacuum step lies 0.26 ± 0.05 V from that of the stack with no layer, for an unknown cause. So the zero of these shifts is unsure by about that much, and those from the blank were mostly more negative than the measured ones.", "threshold_shift_of_all_cells_V": {"mean": -1.158, "standard_error": 0.077, "cells": 126, "mean_from_the_stack_with_no_layer": -0.893}, "r2SCAN": {"vacuum_step_hafnia_less_silica_eV": -0.984, "slab_gap_eV": 3.834, "highest_filled_state_shares": {"Si": 0.02, "O": 0.94, "Hf": 0.01, "Ba": 0.01, "Li": 0.01}, "lowest_empty_state_shares": {"Si": 0.0, "O": 0.39, "Hf": 0.61, "Ba": 0.0, "Li": 0.0}, "threshold_shift_V": -0.421, "largest_force_left_eV_per_angstrom": 0.159, "dopants": {"Ba": {"effective_coordination_number": 6.3, "oxygen_bond_angstrom": 2.744, "share_of_its_oxygens_on_Si": 0.55, "share_of_its_oxygens_on_Hf": 0.64}, "Li": {"effective_coordination_number": 2.97, "oxygen_bond_angstrom": 1.938, "share_of_its_oxygens_on_Si": 0.79, "share_of_its_oxygens_on_Hf": 0.36}}, "Si_O_Si_bridges": 41, "oxygens_on_one_Si": 15, "O_O_bonds": 0}, "structure_from_the_learned_potentials": {"cell_angstrom": [10.5, 10.5, 28.0], "elements": "Si O Si O O Si Si O Si O O O O Si O Si O O O O Si O Si O O Si Si Si O O O O Si O O Si O O O Si O O O Si O Si O O O O O O O Si Si O O O O O O O Si Si Si O Si O O Si O O O Hf O O O Hf Hf O Hf O O O O O O O O O O Hf O O O Hf O O O Hf O O O O O Hf O O O Hf O Hf O Hf Hf O Hf O O O O O Hf Hf O Hf Hf O O O Hf O Hf Hf O O Hf O O O Hf O Hf Hf O Ba Li Ba O Li O Ba Li Ba O O Li O", "tags": "00001100011011111111101000011110101011010100110101001100111000000000110012211121221212212221111111212211222122122122121112221111221221122122211111111111111111", "positions_angstrom": [[4.75, 7.036, 8.377], [2.42, 5.132, 5.631], [0.911, 1.338, 5.896], [9.968, 1.146, 5.127], [8.554, 0.896, 11.758], [7.26, 5.575, 9.061], [4.015, 5.354, 6.009], [6.361, 6.863, 8.587], [9.177, 10.267, 5.56], [10.224, 7.892, 9.596], [1.511, 9.411, 14.109], [8.077, 5.046, 7.73], [2.899, 4.406, 10.013], [0.365, 9.692, 15.259], [6.168, 4.655, 9.923], [0.108, 8.005, 11.179], [5.991, 0.342, 11.531], [10.102, 6.628, 11.838], [4.617, 1.015, 9.384], [2.095, 8.813, 9.172], [1.698, 4.799, 9.093], [4.184, 5.686, 7.618], [3.006, 8.333, 10.455], [8.884, 2.545, 7.842], [4.571, 6.675, 5.221], [6.017, 2.934, 5.984], [1.333, 4.062, 6.225], [7.173, 1.336, 11.036], [1.744, 7.894, 11.476], [4.703, 4.112, 12.257], [3.716, 9.624, 11.027], [9.097, 10.41, 7.2], [6.835, 10.282, 15.911], [2.568, 8.235, 5.24], [3.66, 1.421, 12.074], [8.727, 3.839, 6.869], [10.02, 9.397, 11.705], [7.156, 1.234, 9.398], [7.56, 3.459, 5.779], [9.699, 5.289, 10.946], [10.188, 4.301, 6.232], [6.875, 2.809, 11.591], [1.618, 2.688, 5.39], [0.97, 7.788, 8.593], [1.635, 6.334, 8.579], [10.057, 0.5, 11.194], [4.386, 8.223, 7.317], [0.776, 1.22, 11.842], [6.209, 0.022, 7.236], [9.887, 0.654, 9.59], [0.701, 8.116, 7.058], [10.209, 9.089, 5.04], [7.637, 1.09, 16.567], [4.444, 0.56, 11.005], [6.171, 10.5, 5.606], [0.667, 1.459, 7.496], [8.409, 5.824, 10.141], [0.276, 4.671, 9.901], [4.078, 7.279, 9.827], [5.818, 1.536, 5.145], [7.659, 10.104, 5.03], [1.819, 3.884, 7.746], [4.148, 8.184, 5.694], [5.887, 1.155, 8.346], [1.2, 8.951, 5.754], [4.926, 4.071, 5.592], [9.696, 1.158, 8.086], [5.078, 9.391, 5.105], [9.577, 4.16, 12.06], [6.117, 4.282, 11.604], [1.77, 10.483, 5.766], [5.759, 2.565, 7.555], [3.921, 7.533, 12.785], [4.296, 2.484, 22.546], [0.295, 9.488, 20.957], [1.029, 4.167, 19.276], [7.218, 9.88, 14.41], [0.889, 9.557, 18.664], [6.961, 7.734, 21.443], [3.071, 9.303, 18.219], [4.298, 5.983, 22.544], [3.152, 0.735, 22.967], [9.933, 8.393, 15.385], [5.594, 7.733, 22.915], [3.488, 7.596, 15.558], [0.297, 5.986, 20.957], [5.546, 9.487, 20.959], [8.883, 2.846, 17.849], [0.342, 4.234, 22.912], [8.071, 2.484, 21.154], [8.074, 5.985, 21.152], [1.496, 4.381, 15.693], [7.055, 7.814, 19.355], [10.006, 0.558, 14.914], [1.668, 5.914, 17.176], [3.046, 7.466, 17.47], [1.074, 9.899, 16.711], [9.694, 0.361, 18.737], [8.402, 4.234, 22.965], [0.361, 5.992, 18.775], [5.543, 2.486, 20.958], [3.154, 7.735, 22.966], [7.856, 3.027, 14.707], [1.566, 7.616, 19.253], [0.292, 2.483, 20.954], [9.547, 2.483, 22.542], [3.151, 4.235, 22.97], [8.464, 6.267, 14.726], [5.593, 4.233, 22.915], [9.55, 9.483, 22.545], [6.923, 0.632, 19.291], [9.546, 5.983, 22.542], [0.345, 0.735, 22.914], [6.248, 6.088, 18.652], [1.71, 4.235, 21.441], [2.824, 9.485, 21.155], [8.663, 7.205, 16.462], [5.546, 5.984, 20.958], [4.377, 6.485, 18.409], [5.262, 10.49, 16.036], [5.42, 2.749, 17.201], [8.404, 0.736, 22.97], [4.298, 9.485, 22.544], [6.96, 0.734, 21.444], [6.877, 4.262, 19.271], [8.135, 9.534, 18.77], [2.411, 7.528, 13.888], [1.614, 0.895, 19.291], [2.821, 2.485, 21.156], [2.824, 5.983, 21.155], [0.123, 2.327, 18.816], [5.594, 0.736, 22.916], [1.71, 0.734, 21.44], [8.616, 4.585, 13.772], [2.902, 3.229, 15.128], [8.072, 9.485, 21.161], [1.712, 7.734, 21.441], [9.705, 8.235, 18.359], [8.403, 7.732, 22.969], [0.344, 7.736, 22.913], [6.96, 4.234, 21.441], [6.792, 6.467, 16.836], [9.321, 2.212, 15.884], [6.896, 2.43, 18.296], [0.77, 2.576, 16.933], [5.977, 7.471, 14.092], [4.254, 9.429, 19.61], [3.31, 1.245, 17.059], [7.036, 5.214, 12.574], [4.44, 4.046, 9.134], [7.495, 9.076, 16.914], [5.306, 2.362, 14.3], [8.687, 10.374, 13.532], [2.137, 3.552, 12.27], [9.402, 5.719, 17.547], [1.683, 5.696, 14.19], [2.13, 0.25, 12.661], [10.264, 3.781, 14.85]]}, "structure_after_r2SCAN": {"cell_angstrom": [10.5, 10.5, 28.0], "elements": "Si O Si O O Si Si O Si O O O O Si O Si O O O O Si O Si O O Si Si Si O O O O Si O O Si O O O Si O O O Si O Si O O O O O O O Si Si O O O O O O O Si Si Si O Si O O Si O O O Hf O O O Hf Hf O Hf O O O O O O O O O O Hf O O O Hf O O O Hf O O O O O Hf O O O Hf O Hf O Hf Hf O Hf O O O O O Hf Hf O Hf Hf O O O Hf O Hf Hf O O Hf O O O Hf O Hf Hf O Ba Li Ba O Li O Ba Li Ba O O Li O", "tags": "00001100011011111111101000011110101011010100110101001100111000000000110012211121221212212221111111212211222122122122121112221111221221122122211111111111111111", "positions_angstrom": [[4.75, 7.036, 8.377], [2.42, 5.132, 5.631], [0.911, 1.338, 5.896], [9.968, 1.146, 5.127], [8.498, 0.952, 11.752], [7.209, 5.55, 9.02], [4.015, 5.354, 6.009], [6.361, 6.863, 8.587], [9.177, 10.267, 5.56], [10.158, 7.892, 9.532], [1.571, 9.405, 13.96], [8.077, 5.046, 7.73], [2.828, 4.464, 10.022], [0.367, 9.654, 15.046], [6.109, 4.605, 9.848], [-0.066, 7.98, 11.129], [5.964, 0.226, 11.456], [9.97, 6.569, 11.772], [4.604, 0.993, 9.351], [2.13, 8.639, 9.313], [1.643, 4.812, 9.064], [4.184, 5.686, 7.618], [3.052, 8.162, 10.713], [8.884, 2.545, 7.842], [4.571, 6.675, 5.221], [6.017, 2.934, 5.984], [1.333, 4.062, 6.225], [7.103, 1.298, 11.016], [1.517, 7.935, 11.539], [4.612, 4.231, 12.222], [3.564, 9.673, 11.041], [9.097, 10.41, 7.2], [6.814, 10.124, 15.689], [2.568, 8.235, 5.24], [3.706, 1.465, 12.017], [8.727, 3.839, 6.869], [9.779, 9.352, 11.667], [7.154, 1.234, 9.385], [7.56, 3.459, 5.779], [9.619, 5.24, 10.849], [10.188, 4.301, 6.232], [6.667, 2.74, 11.565], [1.618, 2.688, 5.39], [0.97, 7.788, 8.593], [1.546, 6.299, 8.482], [9.971, 0.465, 11.184], [4.386, 8.223, 7.317], [0.738, 1.097, 11.829], [6.209, 0.022, 7.236], [9.857, 0.639, 9.584], [0.701, 8.116, 7.058], [10.209, 9.089, 5.04], [7.586, 0.989, 16.258], [4.413, 0.524, 10.955], [6.171, 10.5, 5.606], [0.667, 1.459, 7.496], [8.328, 5.832, 10.105], [0.194, 4.646, 9.804], [4.132, 7.25, 9.831], [5.818, 1.536, 5.145], [7.659, 10.104, 5.03], [1.819, 3.884, 7.746], [4.148, 8.184, 5.694], [5.887, 1.155, 8.346], [1.2, 8.951, 5.754], [4.926, 4.071, 5.592], [9.696, 1.158, 8.086], [5.078, 9.391, 5.105], [9.472, 4.048, 11.891], [6.013, 4.259, 11.522], [1.77, 10.483, 5.766], [5.759, 2.565, 7.555], [3.672, 7.503, 12.272], [4.296, 2.353, 22.283], [0.296, 9.357, 20.695], [1.018, 4.051, 19.013], [7.198, 9.6, 14.226], [0.907, 9.434, 18.434], [6.962, 7.603, 21.18], [3.065, 9.203, 17.934], [4.299, 5.852, 22.282], [3.153, 0.604, 22.705], [10.026, 8.29, 15.116], [5.595, 7.601, 22.652], [3.511, 7.488, 15.209], [0.298, 5.855, 20.694], [5.547, 9.356, 20.696], [8.857, 2.704, 17.626], [0.344, 4.103, 22.649], [8.072, 2.353, 20.891], [8.075, 5.853, 20.889], [1.408, 4.317, 15.525], [7.085, 7.664, 19.108], [9.946, 0.462, 14.689], [1.787, 5.81, 16.971], [3.101, 7.383, 17.158], [1.031, 9.877, 16.507], [9.698, 0.231, 18.522], [8.403, 4.103, 22.702], [0.408, 5.9, 18.494], [5.544, 2.354, 20.696], [3.155, 7.604, 22.704], [7.776, 3.08, 14.62], [1.614, 7.5, 18.997], [0.293, 2.352, 20.692], [9.548, 2.352, 22.279], [3.152, 4.104, 22.707], [8.411, 6.303, 14.442], [5.594, 4.102, 22.652], [9.551, 9.352, 22.283], [6.929, 0.487, 19.029], [9.548, 5.852, 22.28], [0.346, 0.604, 22.652], [6.261, 5.957, 18.418], [1.711, 4.103, 21.179], [2.825, 9.354, 20.892], [8.7, 7.132, 16.196], [5.547, 5.853, 20.695], [4.421, 6.441, 18.119], [5.244, 10.332, 15.834], [5.354, 2.63, 17.008], [8.405, 0.605, 22.707], [4.298, 9.353, 22.281], [6.961, 0.603, 21.181], [6.887, 4.122, 19.016], [8.165, 9.393, 18.572], [2.268, 7.473, 13.653], [1.622, 0.784, 19.032], [2.822, 2.354, 20.894], [2.826, 5.852, 20.892], [0.114, 2.203, 18.567], [5.595, 0.605, 22.654], [1.711, 0.602, 21.177], [8.594, 4.556, 13.622], [2.844, 3.238, 14.942], [8.073, 9.354, 20.899], [1.713, 7.603, 21.178], [9.732, 8.068, 18.124], [8.404, 7.6, 22.706], [0.346, 7.604, 22.651], [6.961, 4.103, 21.178], [6.883, 6.315, 16.636], [9.274, 2.137, 15.648], [6.864, 2.288, 18.051], [0.723, 2.492, 16.678], [5.915, 7.351, 13.715], [4.249, 9.307, 19.342], [3.256, 1.123, 16.788], [6.998, 5.166, 12.439], [4.342, 4.112, 9.083], [7.531, 8.979, 16.719], [5.268, 2.39, 14.196], [8.672, 10.093, 13.356], [2.037, 3.45, 12.189], [9.621, 5.593, 17.072], [1.543, 5.685, 14.025], [2.198, 0.145, 12.436], [10.242, 3.663, 14.576]]}, "run_times": ["melt and quench of 2 cells with the learned potential PET-MAD, 64 runs (158 atoms): 1,966 to 4,964 s each on 4 vCPUs (AMD EPYC, Intel Xeon).", "r²SCAN relaxation, 126 runs (158 atoms): 101 to 1,729 s each on 16 vCPUs (AMD EPYC, Intel Xeon).", "HSE06 single point, 4 runs (158 atoms): 410 to 620 s each on 16 vCPUs (AMD EPYC)."]}